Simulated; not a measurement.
{"property": "XPS core-level shifts at a defect", "host": "rock-salt MgO", "formula": "MgO", "space_group": "Fm-3m", "defect": "Sc on a site of Mg next to an interstitial H", "symbol": "Sc_Mg–H_i(0)", "charge": 0, "series": ["Core-level shifts of Sc in rock-salt MgO", "Core-level shifts of the host's atoms around a guest on a site of Mg next to an interstitial H in rock-salt MgO"], "method": "Every value is calculated by DFT, and not measured, in the plane-wave PAW program VASP 6.6.1. The cell has 160 sites, on a lattice from r²SCAN in our DFT code, with one mean-value k-point, a cutoff of 410 eV and the PAW files H, Mg_GW, O and Sc_sv. The start is the lowest state of this charge in an earlier search of many sites, shapes and spins, in r²SCAN and HSE06. Its relaxation is in the meta-GGA r²SCAN, as a closed shell. That state's bonds, charges and core levels are used to choose at most three atoms, within 5.5 Å of the defect. On that structure, r²SCAN, the screened hybrid HSE06 and the GGA PBEsol give each one's binding energy as the difference of two total energies (ΔSCF), without and with a whole core hole. Its electron leaves the cell, the valence electrons relax, and the atoms and the other core electrons are held. The hole has no spin, and there is no spin–orbit coupling. Such an energy holds a constant of the PAW file, so only its shift is given, from a reference in the same supercell. Our own code aligns each cell with the perfect one by its far atoms' core levels, and takes out the potential of a charged defect's images, as Kumagai and Oba's point charges (Phys. Rev. B 89, 195205) in the crystal's calculated static permittivity. Bader charges are from critic2, with the smooth valence density summed in the whole density's basins, so they can differ from all-electron ones. The warm-ups start from neutral atoms' density, which in a charged cell draws a harmless warning from VASP's mixer (BRMIX).", "definitions": "A positive shift is to a higher binding energy. It's that between two peaks of one sample, with one Fermi level, in the limit of few defects. A defect that moves the Fermi level also moves all the peaks together, which isn't counted. A charged defect's own potential is counted, with no screening by free carriers or by a nearby defect of the other sign. The initial-state part is from the Kohn–Sham core level in the ground state, and the screening part is the rest, which is negative where the electrons screen the hole better than at the reference. The final state is the one that an SCF with a closed shell reached, and there are no satellites, widths or intensities. Few atoms lie beside a dilute defect, so a shift doesn't show that its peak could be seen. A small v is a vacancy.", "lab_check": "This method missed its lab check, whose mark was a mean miss of 25%. On 36 shifts of a host's atom with one or two known bonds changed, r²SCAN's mean miss was 0.63 eV, or 56% of the measured shifts' mean size (59% in HSE06 and 52% in PBEsol). Of the 34 that were measured at 0.3 eV or more, it gave 33 the right sign and 1 almost no shift, but it gave the smaller shift of Si–H in silicon the wrong sign. All are lines of O, C, Si, Ge or As, so no metal's line was checked, and none was measured at a lone defect in a bulk crystal. They are of the same bond at a surface, at an interface or in a film, where its strain, screening and charge differ. Our shift was too large in 13 of the 14 where our defect was charged (mostly O–H), and too small in 15 of the 22 where it was neutral. On 6 shifts between two forms of a guest, mostly in heavily doped or implanted samples, r²SCAN's mean miss was 2.55 eV (89%), with every sign right. Most of that miss is from two shifts in SiO₂ between forms of opposite charge, which it made about 2.5 times too large.", "known_error": "In our tests in r²SCAN, a cell about twice as large moved 35 shifts at 16 charged defects by a mean 0.02 eV (1.5% of their mean size) and at most 0.08, and 12 shifts at 6 neutral ones by a mean 0.04 eV (6%) and at most 0.15, at a deep defect in silicon. A cutoff of 600 eV with harder PAW files for the light elements moved 20 shifts by a mean 0.01 eV (0.7%). Like atoms' core levels in the perfect cells differ by up to 0.04 eV, and mostly by under 0.01, so a shift of under 0.1 eV means little. Searching 61 defects again, with three times the random moves, found a lower state at 7 of their 183 stable charges (4%).", "notes": ["H has no core level.", "In our test on one pair of gas molecules, the frozen core of this PAW file for Mg made the Mg 2p shift 13% larger than all-electron ΔSCF's in PySCF."], "lines": [{"line": "Sc 2p", "atom": "Sc2", "which": "the defect's own Sc", "neighbours_in_r²SCAN": "1 H at 1.72 Å and 6 O at 2.17 to 2.19 Å", "Bader_charge_in_r²SCAN_e": 1.92, "against": "the line of Sc_Mg(+1) in the same crystal", "shift_eV": {"r²SCAN": -1.52, "HSE06": -1.64, "PBEsol": -1.47}, "agreement_between_methods": "The three methods agree on the sign. They span 0.17 eV, or 11% of their mean size.", "parts_in_r²SCAN_eV": {"initial_state": -1.11, "screening": -0.41}, "alignment_and_images_included_in_r²SCAN_eV": -0.35, "reference_sites_in_r²SCAN": [{"neighbours": "6 O at 2.10 Å", "Bader_charge_e": 2.01}]}, {"line": "O 1s", "atom": "O10", "which": "the O whose bonds the defect changes most, or one of several such, which is on or near a site of its own, 2.2 Å from the nearest part of the defect", "neighbours_in_r²SCAN": "5 Mg at 2.10 to 2.14 Å and 1 Sc at 2.19 Å", "Bader_charge_in_r²SCAN_e": -1.62, "against": "the line of O in the perfect crystal", "shift_eV": {"r²SCAN": 0.07, "HSE06": 0.12, "PBEsol": 0.06}, "agreement_between_methods": "The three methods don't settle the sign, as at least one is within 0.1 eV of zero. They span 0.06 eV.", "parts_in_r²SCAN_eV": {"initial_state": 0.27, "screening": -0.2}, "alignment_and_images_included_in_r²SCAN_eV": 0.05, "reference_sites_in_r²SCAN": [{"neighbours": "6 Mg at 2.10 Å", "Bader_charge_e": -1.67}]}, {"line": "Mg 2p", "atom": "Mg3", "which": "the Mg whose bonds the defect changes most, or one of several such, which is on or near a site of its own, 1.8 Å from the nearest part of the defect", "neighbours_in_r²SCAN": "1 H at 1.82 Å and 6 O at 2.08 to 2.28 Å", "Bader_charge_in_r²SCAN_e": 1.67, "against": "the line of Mg in the perfect crystal", "shift_eV": {"r²SCAN": 0.2, "HSE06": 0.21, "PBEsol": 0.18}, "agreement_between_methods": "The three methods agree on the sign. They span 0.03 eV, or 15% of their mean size.", "parts_in_r²SCAN_eV": {"initial_state": 0.29, "screening": -0.09}, "alignment_and_images_included_in_r²SCAN_eV": 0.05, "reference_sites_in_r²SCAN": [{"neighbours": "6 O at 2.10 Å", "Bader_charge_e": 1.67}]}], "structure_in_r²SCAN": {"shape": "One H lies between the sites, with 1 Sc at 1.72 Å, 3 Mg at 1.82 Å and 4 O at 2.02 to 2.07 Å. One Sc lies on a 6-fold site of Mg, with 1 H at 1.72 Å and 6 O at 2.17 to 2.19 Å. Those two atoms are 1.72 Å apart.", "largest_force_eV_per_Å": 0.02, "triplet_above_the_closed_shell_at_this_structure_and_k_point_eV": 4.06, "nearest_and_most_shifted_atoms": {"columns": "atom, x, y and z (Å from the defect's middle), Bader charge (e), and initial-state shift (eV; Mg 2p, O 1s and Sc 2p) from its own site in the perfect crystal, or for one of the defect's own atoms from its reference", "rows": ["H1 0.498 -0.497 -0.498 -0.63 –", "Sc2 -0.498 0.497 0.498 +1.92 -1.11", "Mg3 1.557 0.543 -1.554 +1.67 +0.29", "Mg4 -0.543 -1.557 -1.555 +1.67 +0.28", "Mg5 1.554 -1.555 0.547 +1.67 +0.28", "O6 1.661 -1.662 -1.661 -1.64 -0.48", "O7 -0.719 0.718 -1.648 -1.59 -0.15", "O8 -0.715 -1.649 0.720 -1.59 -0.14", "O9 1.649 0.717 0.721 -1.59 -0.15", "O10 -0.565 2.681 0.563 -1.62 +0.27", "O11 -0.566 0.562 2.683 -1.62 +0.27", "O12 -2.683 0.563 0.564 -1.62 +0.27", "Mg13 -2.719 -1.570 0.592 +1.66 -0.11", "Mg14 -0.591 2.720 -1.568 +1.66 -0.11", "Mg15 -2.721 0.590 -1.570 +1.66 -0.12", "Mg16 1.572 2.719 0.592 +1.66 -0.11", "Mg17 3.659 -1.552 -1.551 +1.67 -0.18"]}, "references": {"Sc_Mg(+1)": "One Sc lies on a 6-fold site of Mg, with 6 O at 2.10 Å."}, "primitive_cell_Å": ["2.1019 -2.1019 0.0000", "-2.1019 0.0000 -2.1019", "2.1019 2.1019 0.0000"], "supercell_matrix": [[1, 4, 5], [-1, -2, 3], [3, -2, -1]], "nearest_image_Å": 12.6}, "run_times": ["r²SCAN relaxation in VASP, with core levels and a triplet's single point, 2 runs (160 to 161 atoms): 546 to 748 s each on 16 vCPUs (AMD EPYC, Intel Xeon).", "r²SCAN relaxation of the perfect cell in VASP, with core levels and Bader charges (160 atoms): 262 s on 16 vCPUs (AMD EPYC).", "r²SCAN single point in VASP, and its Bader charges in critic2, 3 runs (160 to 161 atoms): 210 to 300 s each on 16 vCPUs (AMD EPYC, Intel Xeon).", "r²SCAN single points without a core hole and with each, in VASP, from a semilocal warm-up, 4 runs (160 to 161 atoms): 244 to 722 s each on 16 vCPUs (AMD EPYC).", "HSE06 single point without a core hole, in VASP, from a semilocal warm-up, 3 runs (160 to 161 atoms): 462 to 729 s each on 16 vCPUs (AMD EPYC, Intel Xeon).", "HSE06 single point with a core hole, in VASP, from a semilocal warm-up, 6 runs (160 to 161 atoms): 529 to 875 s each on 16 vCPUs (AMD EPYC, Intel Xeon).", "PBEsol single points without a core hole and with each, in VASP, from a semilocal warm-up, 4 runs (160 to 161 atoms): 115 to 339 s each on 16 vCPUs (AMD EPYC).", "PBEsol single point without a core hole, in VASP, from a semilocal warm-up (160 atoms): 59 s on 16 vCPUs (AMD EPYC)."]}